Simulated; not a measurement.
{"formula": "Cs2Se", "space_group": "Pnma", "property": "orbital make-up of the electronic states", "method": {"name": "r²SCAN+rVV10, with Löwdin's projections of the states", "program": "our DFT code", "known_error": "In our tests on 61 crystals, our DFT code and VASP agreed within 0.05 eV on a centre and 1 point on a share nine times in ten, but another choice of orbitals often changes a share by 10 to 60% of itself, and typically moves a centre by 0.1 eV, or by 0.3 for an early metal's d and 0.7 for a metal's p."}, "notes": ["Our DFT code projects the states on free atoms' orbitals, made orthogonal by Löwdin's method, and our own script averages over energy, so counts and shares are approximate.", "A shell's centre is the mean energy of the middle 80% of its filled states, over all its element's atoms, and its marks are the means around their 10% and 90% points. Its count includes its share of the bonds, so a formally empty shell has one too.", "Energies are from the valence-band top, and states are counted down to −17 eV. A shell may have gaps between its marks, so its centre is a mean and needn't be a level. Weight in a distant band can pull a mark far out, and the centre too.", "The shares of the highest filled and the lowest empty state are means over any states that are degenerate with them. Those within 0.3 eV can differ, since a flatter band nearby can outweigh that state.", "The empty d shell of Cs isn't projected on, so the other atoms' shares take in part of that weight.", "These states are calculated without spin–orbit coupling, which would split Cs 5p and Se 4p.", "The remaining notes are on the crystal's structure and ground state.", "The gap in r²SCAN+rVV10 is typically 20 to 30% too narrow, by our tests."], "caution": "Some of these results are doubtful; see the notes after them.", "values": {"filled_shells": {"Cs 5p": {"electrons_per_atom": 5.9, "centre_eV": -8.55, "lower_mark_eV": -9.1, "upper_mark_eV": -8.1}, "Se 4p": {"electrons_per_atom": 5.4, "centre_eV": -0.38, "lower_mark_eV": -0.7, "upper_mark_eV": -0.1}}, "shares_within_0.3_eV_of_the_valence_band_top_percent": {"Se 4p": 92, "the rest": 8}, "shares_within_0.3_eV_of_the_conduction_band_bottom_percent": {"Se 4p": 3, "the rest": 97}, "shares_of_the_highest_filled_state_percent": {"Se 4p": 93, "the rest": 7}, "shares_of_the_lowest_empty_state_percent": {"the rest": 100}}, "structure": {"cell": {"a": 8.61, "b": 5.528, "c": 10.777}, "sites": [["Cs", "4c", 0.0292, 0.25, 0.1806], ["Cs", "4c", 0.1535, 0.25, 0.5729], ["Se", "4c", 0.2411, 0.25, 0.8893]], "relaxed_in": "r²SCAN+rVV10", "starting_structure": "a calculated one from the Materials Project"}, "ground_state": {"method": "r²SCAN+rVV10", "program": "our DFT code", "energy_above_hull_meV_per_atom": 0, "magnetic_order": "none"}, "notes_on_the_results": {"notes": ["The highest energy at which Cs 5p holds most of the states is −8.02 eV, and the next band begins 7.20 eV above that.", "The rest of the states lies in shells that aren't named, such as most elements' outer s, or in no orbital, as between the atoms. At the conduction-band bottom it is so large that the named shells are a poor description. Most metals' empty p shells aren't projected on, so their neighbours' counts and shares take in part of that weight."]}, "run_times": {"this_property": ["Our DFT code, r²SCAN+rVV10 single point with density of states (12 atoms, 45 k-points, 420-point k-mesh for the density of states): 37 s on 16 vCPUs (AMD EPYC)."]}}